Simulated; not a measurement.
{"formula": "La2Pd4Al3Ge", "space_group": "P-4m2", "property": "optical response and colour of a metal", "method": {"name": "r²SCAN", "program": "dft", "known_error": "In our tests on 21 metals, its reflectance near 633 nm missed the measured one by 4 percentage points in the median, but by 19 to 28 in copper, TiN and AuAl₂, and in an earlier test by 38 in VN."}, "notes": ["The spectrum is that of independent particles, without local fields or spin–orbit coupling. The free electrons' damping isn't calculated, but taken as 0.1 eV. The transitions between bands are smeared by 0.1 eV, and their lifetimes, which would smooth peaks and dips, are left out.", "A reflectance is a flat surface's at normal incidence, and the colour is that of its mirror reflection in daylight. They and ε are means over polarisations. The film is free-standing and has that mean ε, and the sunlight is AM1.5G. The sphere is far smaller than the wavelength, and a value for a range is a mean over photon energy.", "r²SCAN misplaces the f levels of La, so the transitions from or to them are unreliable.", "The lowest plasmon is taken as the first energy at which ε₁ rises through zero with an ε₂ under 2, or under 5 if that zero is sharp. The strongest peak of energy loss can lie far higher. Over 8 eV ε₁ often grazes zero, so the plasmon can be many eV wide, and another zero could have counted. Its energy hasn't been tested against measurement."], "values": {"unscreened_plasma_energy_of_free_electrons_eV": 4.17, "least_unscreened_plasma_energy_over_polarisations_eV": 2.8, "polarisation_of_plasmon_and_onset": "across c", "lowest_plasmon_eV": 12.31, "interband_onset_eV": null, "reflectance_percent": {"450 nm": 46, "550 nm": 57, "633 nm": 62, "650 nm": 63}, "permittivity_at_633_nm": {"ε1": -7.5, "ε2": 14}, "interband_ε2": {"0.5 eV": 89, "0.75 eV": 60, "1 eV": 36, "1.25 eV": 26, "1.5 eV": 19, "2 eV": 13, "3 eV": 6.2, "5 eV": 6.6}, "plasmonic_quality_−ε1/ε2_at_633_nm": 0.55, "colour_CIELAB": {"L*": 81, "a*": -1, "b*": 11, "C*": 11}, "sunlight_absorbed_by_an_opaque_piece_percent": 36, "daylight_through_a_10_nm_film_percent": 36, "width_of_hyperbolic_range_eV": 0.0, "absorption_of_a_small_sphere_in_water_um2_per_um3": {"400 to 700 nm": 29, "700 to 1350 nm": 5.1}, "mean_interband_ε2_from_800_to_2500_nm": 43}, "structure": {"cell": {"a": 4.417, "c": 10.071}, "sites": [["La", "2g", 0, 0.5, 0.2534], ["Pd", "1a", 0, 0, 0], ["Pd", "1b", 0.5, 0.5, 0], ["Pd", "2g", 0, 0.5, 0.6284], ["Al", "1c", 0.5, 0.5, 0.5], ["Al", "2g", 0, 0.5, 0.8794], ["Ge", "1d", 0, 0, 0.5]], "relaxed_in": "r²SCAN", "starting_structure": "a calculated one from the Alexandria database"}, "ground_state": {"method": "r²SCAN", "program": "dft", "energy_above_hull_meV_per_atom": 52, "magnetic_order": "none"}, "notes_on_the_results": {"notes": ["The free electrons' plasma energy is 4.17 eV (4.7 across c and 2.8 along c). The plasmon is given for light polarised across c, where the crystal conducts best. That polarisation's ε₁ first rises through zero at 3.24 eV, but with an ε₂ of 5.9 that is too damped to count as a plasmon. The lowest zero that is sharp, or has little loss, is the plasmon at 12.31 eV.", "Up to 8 eV, the mean ε₂ of the transitions between bands has a local peak of 8.1 at 4.4 eV. For light polarised across c, the ε₂ of the transitions between bands is already over 1 at 0.3 eV, the lowest energy that is looked at, so no onset is given. A clear window, in which it stays under 1 just above the plasmon, is looked for only where the plasmon lies under 5 eV.", "At 633 nm, depending on the polarisation, it reflects 60% across c and 66% along c, a contrast of 6 points.", "Between 0.5 and 5 eV, a small sphere of it in water absorbs with its most prominent peak at 2.86 eV, where its cross-section for each volume is 45 μm² per μm³ and ε is −2.7 + 5.5i for the polarisation that absorbs most. By 5 eV that cross-section has risen further, to 66. The sphere's plasmon needs ε₁ near −3.5 and a small ε₂.", "From 5.11 eV to 6.14 eV, ε₁ is negative for one polarisation and positive for another, and that is the widest of several such stretches. But to count as hyperbolic it has to be larger in size than ε₂ in both, and no such range is 0.05 eV wide. Within that stretch it comes nearest at 5.92 eV, where ε is 0.70 + 6.0i across c and −1.5 + 6.7i along c."]}, "run_times": {"this_property": ["r²SCAN single point with independent-particle optics (10 atoms, 294 k-points, 147-point k-mesh for the optics, 164 bands, k·p interpolation between the k-points): 1.7 min on 4 vCPUs (AMD EPYC)."]}}